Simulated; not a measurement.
{"formula": "C15H13FN2O", "space_group": "P2_1", "property": "relaxed structure and formation energy", "method": {"name": "r²SCAN+rVV10", "program": "dft", "known_error": "On molecular and organic crystals with hydrogen in our tests, none with a Hubbard U, it put 14 formation energies 0.1 eV per atom below their measured enthalpies, and made volumes 5% too small, on average. Its competing phases and elements may have used any of our builds. Put on one zero, their energies agreed within 0.13 meV per atom in nine of ten, but about one magnetic run in fifty ended in another state."}, "notes": ["The hull is built from a list of measured and predicted phases of these elements, in the same method. Most of those were relaxed by a learned potential and then loosely by DFT, which in a few left the potential's cell as it was.", "The formation energy leaves out zero-point energy, which matters with so much hydrogen, and in our tests those of compounds rich in N–H bonds lay 0.06 to 0.19 eV per atom below their measured enthalpies.", "The cohesive energy is relative to free atoms, and not to free molecules.", "An organic compound can lie far above the hull and still keep, since its bonds change only over high barriers.", "The groups are judged by their atoms' distances, and leave out bonds to metals.", "A label such as C1 counts that element's sites, in the structure's order.", "The formation energy is relative to graphite, H₂ molecules, O₂ molecules, N₂ molecules and F₂ molecules.", "Our list of phases has no other structure of this formula, so none was compared.", "In a crystal of molecules, the gap in r²SCAN+rVV10 was typically 35 to 45% narrower than by G₀W₀ in our tests."], "structure": {"cell": {"a": 6.574, "b": 7.668, "c": 12.421, "beta": 103}, "sites": [["C", "2a", 0.0185, 0, 0.3684], ["C", "2a", 0.0571, 0.4081, 0.7285], ["C", "2a", 0.1134, 0.5265, 0.5606], ["C", "2a", 0.1857, 0.003, 0.0429], ["C", "2a", 0.2617, 0.344, 0.7529], ["C", "2a", 0.2952, 0.3, 0.1969], ["C", "2a", 0.2789, 0.86, 0.7319], ["C", "2a", 0.3169, 0.466, 0.5823], ["C", "2a", 0.3435, 0.2438, 0.8531], ["C", "2a", 0.3523, 0.135, 0.0286], ["C", "2a", 0.3711, 0.3947, 0.2931], ["C", "2a", 0.355, 0.7666, 0.8284], ["C", "2a", 0.3899, 0.3728, 0.6788], ["C", "2a", 0.4316, 0.235, 0.1354], ["C", "2a", 0.4157, 0.9239, 0.6707], ["H", "2a", 0.0431, 0.8826, 0.2148], ["H", "2a", 0.0574, 0.6588, 0.0387], ["H", "2a", 0.1218, 0.4572, 0.9832], ["H", "2a", 0.1762, 0.0513, 0.3887], ["H", "2a", 0.1288, 0.2767, 0.1697], ["H", "2a", 0.1128, 0.8839, 0.7042], ["H", "2a", 0.2626, 0.446, 0.3393], ["H", "2a", 0.2485, 0.7161, 0.8761], ["H", "2a", 0.3548, 0.9986, 0.5963], ["H", "2a", 0.4145, 0.4926, 0.5248], ["H", "2a", 0.4746, 0.1573, 0.8509], ["H", "2a", 0.4817, 0.0573, 0.0113], ["H", "2a", 0.4511, 0.824, 0.301], ["O", "2a", 0.2399, 0.8637, 0.0912], ["N", "2a", 0.0135, 0.5461, 0.9963], ["N", "2a", 0.2672, 0.2539, 0.9388], ["F", "2a", 0.0409, 0.6151, 0.4658]], "relaxed_in": "r²SCAN+rVV10", "before_relaxation": {"source": "a measured one from the Crystallography Open Database", "space_group": "P2_1", "cell": {"a": 6.817, "b": 7.922, "c": 12.594, "beta": 103.04}, "sites": [["C", "2a", 0.002, 0, 0.3655], ["C", "2a", 0.0677, 0.4122, 0.7308], ["C", "2a", 0.1251, 0.5246, 0.567], ["C", "2a", 0.1819, 0.0162, 0.0411], ["C", "2a", 0.2648, 0.3533, 0.7579], ["C", "2a", 0.2929, 0.3019, 0.1961], ["C", "2a", 0.3027, 0.8681, 0.7384], ["C", "2a", 0.3181, 0.471, 0.5904], ["C", "2a", 0.3415, 0.2567, 0.8575], ["C", "2a", 0.3431, 0.1456, 0.0292], ["C", "2a", 0.3671, 0.3932, 0.2902], ["C", "2a", 0.3765, 0.778, 0.8316], ["C", "2a", 0.389, 0.3819, 0.6859], ["C", "2a", 0.4202, 0.2421, 0.1339], ["C", "2a", 0.4313, 0.9266, 0.677], ["H", "2a", 0.0178, 0.8925, 0.2225], ["H", "2a", 0.0388, 0.6544, 0.0281], ["H", "2a", 0.1032, 0.4906, 0.9889], ["H", "2a", 0.133, 0.0413, 0.3835], ["H", "2a", 0.1555, 0.2806, 0.1745], ["H", "2a", 0.1654, 0.8896, 0.7165], ["H", "2a", 0.2793, 0.4321, 0.3315], ["H", "2a", 0.288, 0.7401, 0.8728], ["H", "2a", 0.382, 0.9884, 0.6139], ["H", "2a", 0.4019, 0.4936, 0.5432], ["H", "2a", 0.4545, 0.1892, 0.8613], ["H", "2a", 0.4565, 0.0844, 0.0114], ["H", "2a", 0.4797, 0.8409, 0.298], ["O", "2a", 0.234, 0.8809, 0.0873], ["N", "2a", 0.009, 0.5587, 0.9964], ["N", "2a", 0.2614, 0.2606, 0.9388], ["F", "2a", 0.0558, 0.6088, 0.4722]]}}, "values": {"formation_energy_eV_per_atom": -0.144, "energy_above_hull_meV_per_atom": 224, "cohesive_energy_eV_per_atom": 5.12, "band_gap_eV": 3.54, "gap_is_direct": false, "least_direct_gap_eV": 3.59, "density_g_per_cm3": 1.4, "volume_Å3_per_atom": 9.53, "magnetic_order": "none", "covalent_groups_of_non_metals_per_formula_unit": {"C15H13FN2O": 1}, "dimensions_of_bonding": 0, "is_polar": true, "nearest_neighbours_Å": {"H–N": 1.02, "C–H": 1.08, "C–O": 1.24, "C–N": 1.28, "C–F": 1.35, "C–C": 1.38}, "neighbours": {"C1, C2, C6, C7, C8, C11, C12, C13 and C15": "1 H at 1.08 to 1.09 Å and 2 C at 1.38 to 1.40 Å (C–C–C 118 to 121°)", "C3": "1 F at 1.35 Å and 2 C at 1.38 Å", "C4": "1 O at 1.24 Å, 1 N at 1.33 Å (O–C–N 123°) and 1 C at 1.53 Å", "C5 and C14": "3 C at 1.39 to 1.52 Å", "C9": "1 H at 1.09 Å, 1 N at 1.28 Å and 1 C at 1.46 Å (N–C–C 123°)", "C10": "1 H at 1.10 Å, 1 N at 1.45 Å and 2 C at 1.52 and 1.53 Å", "H1, H4, H5, H6, H7, H8, H9, H10, H11, H12 and H13": "1 C at 1.08 to 1.10 Å", "H2": "1 N at 1.02 Å, facing 1 O at 2.00 Å (N–H···O 156°)", "H3": "1 N at 1.02 Å, facing 1 N at 1.97 Å (N–H···N 166°)", "O": "1 C at 1.24 Å", "N1": "2 H at 1.02 Å (121° apart) and 1 C at 1.33 Å", "N2": "2 C at 1.28 and 1.45 Å (117° apart)", "F": "1 C at 1.35 Å"}, "lowest_mixture_of_other_formulas": [{"formula": "C", "share_of_atoms": 0.438}, {"formula": "NH3·H2O", "space_group": "Pbca", "share_of_atoms": 0.219, "formation_energy_eV_per_atom": -0.675}, {"formula": "NH4F", "space_group": "P-43m", "share_of_atoms": 0.188, "formation_energy_eV_per_atom": -0.962, "structure_is_from": "our own calculations"}, {"formula": "CH4", "space_group": "I-43m", "share_of_atoms": 0.156, "formation_energy_eV_per_atom": -0.258, "structure_is_from": "the Materials Project"}], "energy_above_that_mixture_meV_per_atom": 224}, "measured": ["Measured at an unlisted temperature: a = 6.817 Å, b = 7.922 Å, c = 12.594 Å and β = 103.04° (George et al., Crystal Growth & Design, 2015; COD 4513394). The relaxed volume is 7.9% smaller. In the measured cell, the relaxed fractional coordinates put every atom but H within 0.17 Å of its measured place, and every H within 0.36 Å. A measured place of H is often rough, above all where it was found with X-rays, which hardly see H and put it too near the atom that it is bonded to. One C atom's 2 nearest C in the measured crystal lie at a mean of 1.35 Å, and in the relaxed one the same atoms lie at a mean of 1.38 Å. Either the calculation or the measurement may be at fault, since published coordinates are often much less sure than the cell."], "notes_on_the_results": {"notes": ["DFT reaches this structure both by itself and after a learned potential has taken the relaxation's first steps. No distortion of lower symmetry was looked for, except any that an order of spins or orbitals brings, so the crystal may be unstable against one.", "Its volume ends 8% smaller than in the measured structure from which it began. The calculation leaves out thermal and zero-point expansion.", "The strongest bonds, judged by their lengths, form separate C₁₅H₁₃ON₂F groups, and the shortest contact between those is H–N at 1.97 Å. Between atoms other than H it is C–O at 2.82 Å.", "The NH₄F in the mixture lies 11 meV per atom below a measured form, which is in space group P6_3mc (COD 2107259).", "No moments survive from a start with parallel spins.", "The band gap is indirect, from a point near k = (0.5, 0.33, 0) to a point near k = (0.24, 0, 0.36). The least direct gap lies at the zone-boundary point k = (0.5, 0, 0). Here k is in the reciprocal axes of the conventional cell."]}, "run_times": {"relaxation_and_ground_state": ["The learned potential PET-MAD, first guess at the structure, which DFT may not use (64 atoms): 58 s on 4 vCPUs (AMD EPYC).", "r²SCAN+rVV10 single point, 2 runs (64 atoms, 16 k-points, spin-polarised): 25 to 29 s each on 16 vCPUs (Intel Xeon).", "r²SCAN+rVV10 relaxation, 4 runs (64 atoms): from 28 s (12 k-points, 9 steps) to 52 s (16 k-points, 14 steps) on 16 vCPUs (Intel Xeon), summing to 2.6 min.", "r²SCAN+rVV10 single point with band energies, 3 runs (64 atoms, 16 k-points): from 33 s (bands at 30 k-points) to 58 s (bands at 53 k-points) on 16 vCPUs (Intel Xeon), summing to 2.3 min.", "Together these used 97 vCPU-minutes."]}}